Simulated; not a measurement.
{"formula": "Na3SbS4", "space_group": "I-43m", "property": "dielectric response", "method": {"name": "r²SCAN perturbation theory, at 0 K", "program": "dft", "known_error": "In our tests against measurements, in r²SCAN, electronic permittivities of main-group and closed-shell compounds were typically 4% too high (65 crystals), and static ones under 20 were 4% off (85, mostly measured at room temperature)."}, "notes": ["The indices and the reflectance, at normal incidence, hold well below the gap and above the vibrations, and the polarisability is by Clausius and Mossotti's relation.", "Tensors have x along a and y in the plane of a and b, and a Born tensor is that of the atom at its site's listed position, with a row for each direction of the field.", "The listed frequencies are harmonic, at Γ and transverse, with each degenerate set given once. Stability away from Γ wasn't calculated.", "The static permittivity is for a cell that keeps its shape, so it leaves out any part from a piezoelectric strain.", "The values leave out spin–orbit coupling.", "The remaining notes are on the crystal's structure and ground state.", "The gap in r²SCAN is typically 20 to 30% too narrow, by our tests."], "caution": "Some of these results are doubtful; see the notes after them.", "structure": {"cell": {"a": 7.177}, "sites": [["Na", "6b", 0, 0.5, 0.5], ["Sb", "2a", 0, 0, 0], ["S", "8c", 0.1887, 0.1887, 0.1887]], "relaxed_in": "r²SCAN", "starting_structure": "a calculated one from the Materials Project"}, "values": {"static_permittivity": 14.6, "electronic_permittivity": 4.36, "ionic_permittivity": 10.3, "refractive_index": 2.09, "principal_refractive_indices": [2.089, 2.089, 2.089], "birefringence": 0.0, "reflectance_below_the_gap": 0.124, "electronic_polarisability_Å3_per_formula_unit": 23.3, "static_permittivity_tensor": [[14.6, 0, 0], [0, 14.6, 0], [0, 0, 14.6]], "electronic_permittivity_tensor": [[4.36, 0, 0], [0, 4.36, 0], [0, 0, 4.36]], "born_charges_e": [{"site": "Na", "mean": 1.23, "tensor": [[1.43, 0, 0], [0, 1.13, 0], [0, 0, 1.13]]}, {"site": "Sb", "mean": 3.09}, {"site": "S", "mean": -1.69, "tensor": [[-1.69, -0.22, -0.22], [-0.22, -1.69, -0.22], [-0.22, -0.22, -1.69]]}], "infrared_active_frequencies_cm-1": [54, 158, 184, 377], "permittivity_that_each_adds": [7.07, 0.08, 2.73, 0.4], "other_optical_frequencies_cm-1": [121, 140, 166, 360], "highest_polar_longitudinal_frequency_cm-1": 398}, "ground_state": {"method": "r²SCAN", "program": "dft", "energy_above_hull_meV_per_atom": 5, "magnetic_order": "none"}, "notes_on_the_results": {"notes": ["Of the 10.3 that the ions add to the mean permittivity, 7.07 comes from the vibration at 54 cm⁻¹ (kinetic energy 85% Na and 11% Sb) and 2.73 from that at 184 cm⁻¹ (64% S, 26% Na and 11% Sb). The polar vibrations' mean frequency, weighted by what each adds and taken over inverse squares, is 64 cm⁻¹.", "The lowest optical vibration's kinetic energy is 85% Na and 11% Sb, and the highest one's 78% S and 22% Sb.", "The stiffness against its softest strain is too small, or too uncertain, to tell whether the structure is mechanically stable.", "The remaining notes are on the crystal's structure and ground state.", "The crystal lies 5 meV per atom above another structure of this formula, a measured one (COD 4518779) in space group P-42_1c."]}, "run_times": {"this_property": ["r²SCAN DFPT Γ-point phonons, permittivity and Born charges with their ground state (8 atoms, 5×5×5 k-mesh, further k-points of its own for the field's response): 15 s on 16 vCPUs (AMD EPYC)."]}}